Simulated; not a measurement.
{"formula": "Fr2HfS3", "space_group": "Cmcm", "property": "spin–orbit splittings at the band edges", "method": {"name": "r²SCAN with spin–orbit coupling", "program": "dft", "known_error": "In our tests on 11 semiconductors with no atom heavier than tellurium, r²SCAN's split-off energies were typically 5% under the measured ones (in Carrier and Wei, arXiv:cond-mat/0403409), while its gaps are usually too narrow, and its spin splittings have had only one test against measurement (Sakano et al., arXiv:1205.3005)."}, "notes": ["The bands, and so the gap, were made self-consistent with spin–orbit coupling, with no atom moved.", "The crystal has an inversion, which with time reversal keeps every level twofold, so no band's spins are split.", "Coordinates of k are in the reciprocal axes of the conventional cell.", "The remaining notes are on the crystal's structure and ground state.", "Nearly all the compounds of Fr from which the hull is built are copies of like elements' compounds, so a missing competing phase is likelier than usual.", "The gap in r²SCAN+rVV10 is typically 20 to 30% too narrow, by our tests."], "values": {"r²SCAN_gap_without_the_coupling_eV": 2.42, "r²SCAN_gap_with_the_coupling_eV": 2.41, "valence_top_at": "zone-boundary point k = (1, 0, 0)", "conduction_bottom_at": "zone-boundary point k = (1, 0, 0)", "valence_spin_splitting_meV": 0, "valence_spin_splitting_coefficient_α_eV_Å": 0, "conduction_spin_splitting_meV": 0, "conduction_spin_splitting_coefficient_α_eV_Å": 0}, "structure": {"cell": {"a": 12.937, "b": 9.263, "c": 6.813}, "sites": [["Fr", "8g", 0.1561, 0.1577, 0.25], ["Hf", "4c", 0, 0.5793, 0.25], ["S", "4c", 0, 0.8327, 0.25], ["S", "8e", 0.3695, 0, 0]], "relaxed_in": "r²SCAN+rVV10", "starting_structure": "a guess, made by putting other elements into another crystal's structure, with its cell estimated from like compounds, by learned potentials and a fit to DFT's volumes"}, "ground_state": {"method": "r²SCAN+rVV10", "program": "dft", "energy_above_hull_meV_per_atom": 0, "magnetic_order": "none"}, "notes_on_the_results": {"notes": ["Without the coupling, neither edge is a threefold level that lies clear of the other bands, so no split-off energy is given."]}, "run_times": {"this_property": ["r²SCAN single point, 2 runs (12 atoms): 12 s (24 k-points) and 36 s (90 k-points) on 4 vCPUs (Intel Xeon).", "r²SCAN single point with band energies (12 atoms, 24 k-points, bands at 58 k-points): 18 s on 16 vCPUs (Intel Xeon).", "r²SCAN single point with band energies (12 atoms, 24 k-points, bands at 4 k-points): 14 s on 4 vCPUs (Intel Xeon).", "r²SCAN+SOC single point with band energies (12 atoms, 24 k-points, with a search for the band edges over many further k-points): 11 min on 16 vCPUs (Intel Xeon).", "Together these used 3.1 vCPU-hours."]}}